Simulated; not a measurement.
{"formula": "NiMn3Cl8", "space_group": "C222", "property": "relaxed structure and formation energy", "method": {"name": "r²SCAN+U (U = 2.4 eV on Ni and 1.7 eV on Mn)", "program": "dft", "known_error": "On oxides and halides with a U in our tests, it missed measured formation enthalpies by 0.03 eV per atom and volumes by 1% on average. Its competing phases and elements may have used any of our builds. Put on one zero, their energies agreed within 0.13 meV per atom in nine of ten, but about one magnetic run in fifty ended in another state."}, "notes": ["A learned potential took the relaxation's first steps, and DFT finished it. No distortion of lower symmetry was looked for, except any that an order of spins or orbitals brings, so the crystal may be unstable against one.", "The hull is built from a list of measured and predicted phases of these elements, in the same method. Most of those were relaxed by a learned potential and then loosely by DFT, which in a few left the potential's cell as it was.", "The energies of the metals with a U, and of O₂, F₂ and Cl₂, each have a shift that is fitted to measured formation enthalpies.", "A label such as Mn1 counts that element's sites, in the structure's order.", "The formation energy is relative to Ni's fitted energy, Mn's fitted energy and Cl₂'s fitted energy.", "Our list of phases has no other structure of this formula, so none was compared.", "Its gap is called direct or indirect in the zone of the magnetic cell, which is twice as large as the crystal's primitive cell and folds its bands.", "In our tests on five chlorides and bromides, the gap in r²SCAN with a U was up to 1.5 eV too narrow.", "r²SCAN+U can choose the wrong magnetic order, or give one to a crystal that really has none."], "caution": "Some of these results are doubtful; see the notes after them.", "values": {"formation_energy_eV_per_atom": -1.46, "energy_above_hull_meV_per_atom": 29, "band_gap_eV": 2.77, "gap_is_direct": false, "least_direct_gap_eV": 2.81, "density_g_per_cm3": 3.05, "volume_Å3_per_atom": 23.04, "magnetic_order": "antiferromagnetic", "kind_of_order_is_decided_in_this_method": false, "net_moment_μB_per_formula_unit": 0.0, "dimensions_of_bonding": 3, "is_polar": false, "nearest_neighbours_Å": {"Ni–Cl": 2.4, "Mn–Cl": 2.52}, "neighbours": {"Ni": "6 Cl (2 at 2.40 and 4 at 2.45 Å) [NiCl₆ octahedron]", "Mn1": "6 Cl (2 at 2.52 and 4 at 2.55 Å) [MnCl₆ octahedron, angles 85 to 95°]", "Mn2": "6 Cl (2 at 2.52, 2 at 2.55 and 2 at 2.57 Å) [MnCl₆ octahedron, angles 82 to 96°]", "Cl1": "1 Ni at 2.40 Å and 2 Mn at 2.55 Å", "Cl2": "3 Mn (1 at 2.52 and 2 at 2.57 Å)", "Cl3": "1 Ni at 2.45 Å and 2 Mn at 2.52 and 2.55 Å"}, "shortest_distances_of_other_pairs_Å": {"Ni–Mn": 3.62, "Mn–Mn": 3.69}, "lowest_mixture_of_other_formulas": [{"formula": "MnCl2", "space_group": "R-3m", "share_of_atoms": 0.75, "formation_energy_eV_per_atom": -1.637, "structure_is_from": "the Materials Project"}, {"formula": "NiCl2", "space_group": "R-3m", "share_of_atoms": 0.25, "formation_energy_eV_per_atom": -1.044, "structure_is_from": "the Materials Project"}], "energy_above_that_mixture_meV_per_atom": 29}, "structure": {"cell": {"a": 7.223, "b": 10.57, "c": 7.243}, "sites": [["Ni", "2a", 0, 0, 0], ["Mn", "2d", 0, 0, 0.5], ["Mn", "4k", 0.25, 0.25, 0.2473], ["Cl", "4g", 0, 0.2272, 0], ["Cl", "4h", 0, 0.2388, 0.5], ["Cl", "8l", 0.2381, 0.0118, 0.2399]], "relaxed_in": "r²SCAN+U (U = 2.4 eV on Ni and 1.7 eV on Mn)", "before_relaxation": {"source": "a calculated one from the Alexandria database", "space_group": "C222", "cell": {"a": 7.245, "b": 10.615, "c": 7.233}, "sites": [["Ni", "2a", 0, 0, 0], ["Mn", "2d", 0, 0, 0.5], ["Mn", "4k", 0.25, 0.25, 0.247], ["Cl", "4g", 0, 0.225, 0], ["Cl", "4h", 0, 0.2369, 0.5], ["Cl", "8l", 0.2371, 0.0137, 0.2394]]}}, "notes_on_the_results": {"notes": ["Through its 6 Cl, Ni shares edges with 6 Mn. Through its 6 Cl, Mn1 shares edges with 2 Ni and 4 Mn. Through its 6 Cl, Mn2 shares edges with 2 Ni and 2 Mn, and corners with 4 Mn (Mn–Cl–Mn 169 to 175°).", "The magnetic order is undecided, since the lowest states are too close to rank with confidence.", "Occupations of the d shells' natural orbitals, out of 1 for each spin, with U = 1.7 eV on Mn and 2.4 eV on Ni: Ni, majority 1.00 × 5 and minority 1.00 × 3, 0.17, 0.16; Mn1, majority 1.00 × 5 and minority 0.10, 0.09, 0.02 × 3; Mn2, majority 1.00 × 3, 0.99 × 2 and minority 0.10, 0.09, 0.03, 0.02 × 2."]}, "run_times": {"relaxation_and_ground_state": ["The learned potential PET-OMat, first guess at the structure, which DFT may not use (12 atoms): 8 s on 4 vCPUs (AMD EPYC).", "r²SCAN+U single point, 9 runs (12 atoms, spin-polarised): from 19 s (48 k-points, light settings) to 65 s (144 k-points) on 4 vCPUs (Intel Xeon), summing to 4.6 min.", "r²SCAN+U single point, 12 runs (spin-polarised): from 13 s (24 atoms, 24 k-points, light settings) to 43 s (12 atoms, 144 k-points) on 16 vCPUs (Intel Xeon), summing to 4.8 min.", "r²SCAN+U relaxation (12 atoms, 48 k-points, spin-polarised, 5 steps): 16 s on 16 vCPUs (Intel Xeon).", "r²SCAN+U single point with band energies, 2 runs (24 atoms, 72 k-points, spin-polarised): 71 s (bands at 31 k-points) and 1.7 min (bands at 55 k-points) on 16 vCPUs (Intel Xeon).", "Together these used 2.5 vCPU-hours."]}}